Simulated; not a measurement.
{"material": "Re₂P on GaN(0001)", "family": "contacts to nitride semiconductors", "design": {"semiconductor": "GaN", "face": "(0001)", "contact": "Re2P"}, "name": "Re₂P on GaN(0001)", "semiconductor": "GaN", "semiconductor_face": "(0001)", "contact": "Re2P", "contact_structure": "relaxed from COD 9009204", "contact_space_group": "Pnma", "spin": "none, so any magnetic order is left out", "terminating_element": null, "segregated_element": null, "method": "Periodic cells of alternating semiconductor and contact, each with two interfaces and its own orientation of the contact, which takes the strain. The learned potential PET-MAD chose each cell's endings and arrangement. Our DFT code then relaxed all but the semiconductor's middle in r²SCAN (PAW, 480 eV). A barrier joins r²SCAN's Fermi level to the bulk's HSE06 band edges through the electrostatic potential in that middle, with spin–orbit coupling in the valence edge. It is the named face's, and the interface energy is the mean of that face's and the opposite one's. The interface energy is against the bulk semiconductor and the strained contact, whose strain energy is the learned potential's, at the chemical potentials given, which are in the middle of any range that is left free, and against the pure element for any added atoms. That with no reservoir has each cell at the potentials that favour it least, of those that the two crystals allow. A relaxation has settled once its forces are under 0.12 eV/Å and the next step promises under 0.03 eV, or once they are under 0.35 eV/Å and two steps have gained under 0.03 eV.", "check_against_measurements": {"summary": "This method failed its comparison with measurements on such contacts. Against published electron barriers of 13 contacts on GaN and AlN, it was 1.16 eV off (root mean square), though studies of n-type and p-type layers differ by more than that among themselves. Within one study, the difference between two contacts was 1.00 eV off, which is worse than the 0.42 eV of predicting none. AlGaN₂, BN, most compounds and interface energies are unchecked. That comparison came before the search was made to favour stoichiometric faces, and a rerun of most of its cases was still worse than predicting none. The calculated gaps of GaN and AlN are 3.15 and 5.61 eV, against a measured 3.43 (Liu et al., MRS Proceedings) and 6.02 (Physical Review B 82, 075208, 2010). So these values are this method's, and aren't known to be a real contact's.", "properties": {}}, "notes": ["with one cell, the barrier is that of the arrangement found, and another search could give a different one", "on this polar face the barrier is rough, as the potential's slope in the semiconductor's middle is followed in a straight line to the face", "every interface is clean and at 0 K; the search lets the outer 3 to 4 Å of each crystal mix, which for a reactive metal can take up most or all of the contact, as that may be only 11 Å thick", "the search is short and can miss the lowest arrangement, and the barriers have no image lowering or band bending", "the k-mesh is shifted to leave out the zone's centre, so states at a band's very edge aren't sampled; a negative barrier means that the Fermi level lies in the band, and its size is rough", "VASP supplied the band edges' small steps from the k-mesh to the true extrema, and the spin–orbit shift", "in choosing the cells, any more or less N than a stoichiometric face has was priced at whichever end of the semiconductor's range of chemical potentials favours it least", "the search could add or remove outer atoms, so the element that meets the contact needn't be the one that usually ends this face"], "electron_barrier_eV": 0.78, "hole_barrier_eV": 2.37, "hse06_band_gap_eV": 3.15, "interface_energy_J_per_m2": 1.87, "interface_energy_with_no_reservoir_J_per_m2": 2.17, "values_are": "means over the cells", "cells_without_a_result": 0, "barrier_standard_error_eV": 0.27, "barrier_standard_error_is": "from the 0.27 eV by which such a contact's cells usually scatter", "chemical_potentials_against_the_elements_eV": {"Ga": -0.65, "N": -0.65, "Re": -0.23, "P": -0.46}, "cells": [{"contact_face": "(001)", "contact_strains_percent": [0.9, -6.2], "area_angstrom2": 61.6, "formula": "Ga63N63P29Re48", "electron_barrier_eV": 0.78, "hole_barrier_eV": 2.37, "interface_energy_J_per_m2": 1.87, "rough_electron_barrier_at_the_opposite_face_eV": 0.36, "k_mesh": [6, 2, 1], "largest_force_eV_per_angstrom": 0.096, "relaxation_settled": true, "thickest_mixed_layer_angstrom": 0.0, "contact_atoms": 77, "contact_atoms_over_3.6_angstrom_from_the_semiconductors": 62, "structure_from_the_learned_potential": {"lattice_angstrom": [[0.0, 5.523, 0.0], [-11.159, -2.761, 0.0], [2.228, 3.181, 40.629]], "species": ["Re", "Re", "Re", "Re", "P", "P", "P", "P", "Re", "Re", "Re", "Re", "Re", "Re", "Re", "Re", "P", "P", "P", "N", "N", "N", "N", "N", "N", "N", "Ga", "Ga", "Ga", "Ga", "Ga", "Ga", "Ga", "N", "N", "N", "N", "N", "N", "N", "Ga", "Ga", "Ga", "Ga", "Ga", "Ga", "Ga", "N", "N", "N", "N", "N", "N", "N", "Ga", "Ga", "Ga", "Ga", "Ga", "Ga", "Ga", "N", "N", "N", "N", "N", "N", "N", "Ga", "Ga", "Ga", "Ga", "Ga", "Ga", "Ga", "N", "N", "N", "N", "N", "N", "N", "Ga", "Ga", "Ga", "Ga", "Ga", "Ga", "Ga", "N", "N", "N", "N", "N", "N", "N", "Ga", "Ga", "Ga", "Ga", "Ga", "Ga", "Ga", "N", "N", "N", "N", "N", "N", "N", "Ga", "Ga", "Ga", "Ga", "Ga", "Ga", "Ga", "N", "N", "N", "N", "N", "N", "N", "Ga", "Ga", "Ga", "Ga", "Ga", "Ga", "Ga", "N", "N", "N", "N", "N", "N", "N", "Ga", "Ga", "Ga", "Ga", "Ga", "Ga", "Ga", "P", "P", "P", "P", "P", "P", "Re", "Re", "Re", "Re", "Re", "Re", "Re", "Re", "P", "P", "P", "P", "Re", "Re", "Re", "Re", "Re", "Re", "Re", "Re", "P", "P", "P", "P", "Re", "Re", "Re", "Re", "Re", "Re", "Re", "Re", "P", "P", "P", "P", "Re", "Re", "Re", "Re", "Re", "Re", "Re", "Re", "P", "P", "P", "P", "Re", "Re", "Re", "Re"], "cartesian_positions_angstrom": [[-0.5, 2.785, -15.64], [-0.569, 0.024, -15.636], [-5.998, 0.022, -15.562], [-6.158, 2.782, -15.563], [-7.618, -1.291, -14.5], [-7.611, 1.337, -14.479], [-1.925, 4.134, -14.318], [-1.919, 1.435, -14.298], [-9.945, -1.381, -14.045], [-9.935, 1.428, -14.041], [-4.233, 1.349, -14.036], [-4.239, 4.204, -14.036], [-0.711, 2.798, -12.842], [-0.589, 0.022, -12.737], [-6.519, 0.018, -12.762], [-7.583, 2.794, -12.672], [-5.27, 2.774, -12.414], [-3.072, -0.001, -12.398], [-8.95, 0.007, -12.371], [-1.536, 2.771, -10.838], [-0.053, -0.005, -10.752], [-9.478, -0.0, -10.716], [-4.81, 2.761, -10.714], [-3.247, -0.01, -10.676], [-6.378, 0.0, -10.643], [-7.972, 2.768, -10.64], [-3.135, 1.891, -10.13], [-11.151, -0.938, -10.106], [-9.59, 1.88, -10.092], [-1.588, 4.549, -10.056], [-4.834, -0.915, -10.014], [-6.409, 1.798, -9.976], [-7.909, -0.952, -9.95], [-3.178, 1.852, -8.174], [-11.146, -0.914, -8.158], [-9.574, 1.841, -8.138], [-1.6, 4.602, -8.126], [-4.78, -0.926, -8.093], [-6.371, 1.838, -8.058], [-7.968, -0.923, -8.045], [0.0, 0.007, -7.473], [-1.586, 2.759, -7.472], [-3.183, 0.013, -7.47], [-9.574, 0.01, -7.452], [-4.764, 2.757, -7.445], [-7.983, 2.749, -7.429], [-6.368, -0.004, -7.409], [-9.572, 0.003, -5.516], [-6.372, -0.003, -5.487], [-7.976, 2.756, -5.499], [-3.184, 0.006, -5.53], [-4.773, 2.76, -5.512], [-0.001, 0.003, -5.532], [-1.592, 2.76, -5.533], [-0.002, 1.841, -4.861], [-7.976, -0.92, -4.856], [-9.572, 1.841, -4.856], [-4.772, -0.92, -4.856], [-6.373, 1.844, -4.854], [-1.592, 4.603, -4.868], [-3.181, 1.841, -4.858], [0.0, 1.841, -2.917], [-7.971, -0.92, -2.917], [-9.565, 1.841, -2.917], [-4.783, -0.92, -2.917], [-6.377, 1.841, -2.917], [-1.594, 4.602, -2.917], [-3.188, 1.841, -2.917], [-9.565, 0.0, -2.277], [-6.377, 0.0, -2.277], [-7.971, 2.761, -2.277], [-3.188, 0.0, -2.277], [-4.783, 2.761, -2.277], [0.0, 0.0, -2.277], [-1.594, 2.761, -2.277], [-9.565, 0.0, -0.32], [-6.377, 0.0, -0.32], [-7.971, 2.761, -0.32], [-3.188, 0.0, -0.32], [-4.783, 2.761, -0.32], [0.0, 0.0, -0.32], [-1.594, 2.761, -0.32], [0.0, 1.841, 0.32], [-7.971, -0.92, 0.32], [-9.565, 1.841, 0.32], [-4.783, -0.92, 0.32], [-6.377, 1.841, 0.32], [-1.594, 4.602, 0.32], [-3.188, 1.841, 0.32], [0.0, 1.841, 2.277], [-7.971, -0.92, 2.277], [-9.565, 1.841, 2.277], [-4.783, -0.92, 2.277], [-6.377, 1.841, 2.277], [-1.594, 4.602, 2.277], [-3.188, 1.841, 2.277], [-9.565, 0.0, 2.917], [-6.377, 0.0, 2.917], [-7.971, 2.761, 2.917], [-3.188, 0.0, 2.917], [-4.783, 2.761, 2.917], [0.0, 0.0, 2.917], [-1.594, 2.761, 2.917], [-9.578, -0.002, 4.872], [-6.364, -0.001, 4.873], [-7.971, 2.754, 4.876], [-3.185, 0.003, 4.88], [-4.77, 2.76, 4.888], [-0.015, 0.003, 4.876], [-1.602, 2.762, 4.882], [-0.016, 1.841, 5.508], [-7.97, -0.913, 5.461], [-9.583, 1.844, 5.483], [-4.766, -0.92, 5.508], [-6.366, 1.84, 5.495], [-1.603, 4.597, 5.516], [-3.178, 1.833, 5.533], [-7.97, -0.904, 7.41], [-9.6, 1.849, 7.445], [-0.022, 1.842, 7.48], [-4.756, -0.92, 7.481], [-1.612, 4.592, 7.483], [-6.368, 1.837, 7.47], [-3.166, 1.825, 7.519], [-7.993, 2.779, 7.989], [-9.568, -0.002, 8.026], [-6.37, -0.026, 8.05], [-0.042, 0.002, 8.1], [-4.761, 2.762, 8.084], [-1.59, 2.783, 8.168], [-3.168, -0.013, 8.177], [-8.017, 2.796, 9.925], [-9.555, 0.004, 9.983], [-6.374, -0.052, 10.024], [-0.067, 0.008, 10.073], [-4.764, 2.758, 10.065], [-1.576, 2.799, 10.166], [-3.16, -0.03, 10.179], [-6.404, 1.837, 10.469], [-9.614, 1.856, 10.525], [-7.996, -0.925, 10.649], [-11.117, -0.916, 10.67], [-4.778, -0.932, 10.74], [-3.182, 1.833, 10.738], [-1.56, 4.613, 11.043], [-7.082, 1.814, 12.632], [-9.257, 1.824, 12.81], [-10.921, -0.946, 13.059], [-2.912, 1.833, 13.091], [-4.909, -0.94, 13.139], [-8.077, -0.934, 13.146], [-1.299, 0.288, 14.02], [-1.285, 3.343, 14.055], [-6.576, 3.246, 14.334], [-6.573, 0.4, 14.34], [-9.439, 0.412, 14.708], [-9.442, -2.284, 14.707], [-3.823, 0.429, 14.88], [-3.824, 3.225, 14.885], [-10.935, 1.826, 15.873], [-5.326, 1.825, 15.994], [-10.898, -0.934, 16.004], [-5.325, -0.936, 16.13], [-7.724, -0.938, 16.381], [-2.064, 1.824, 16.364], [-7.68, 1.825, 16.408], [-2.096, 4.587, 16.394], [-9.669, 0.452, 17.637], [-4.043, 3.194, 17.688], [-9.668, -2.326, 17.639], [-4.047, 0.457, 17.689], [-6.395, 0.454, 18.087], [-0.814, 3.21, 18.103], [-6.394, 3.19, 18.087], [-0.813, 0.436, 18.103], [-7.873, -0.939, 19.197], [-2.266, 1.822, 19.237], [-7.877, 1.823, 19.226], [-2.281, 4.585, 19.243], [-10.648, -0.937, 19.935], [-5.074, 1.824, 19.953], [-10.657, 1.82, 19.937], [-5.073, -0.939, 19.955], [-9.176, 0.442, 21.079], [-3.596, 3.202, 21.086], [-9.171, 3.201, 21.054], [-3.598, 0.442, 21.085], [-6.836, 0.443, 21.48], [-1.267, 3.204, 21.497], [-6.851, 3.206, 21.5], [-1.271, 0.445, 21.498], [-10.476, -0.945, 22.762], [-4.884, 1.819, 22.786], [-10.473, 1.824, 22.761], [-4.882, -0.939, 22.786], [-8.155, -0.952, 23.18], [-2.555, 1.816, 23.216], [-8.153, 1.839, 23.182], [-2.552, 4.588, 23.21], [-6.688, 0.442, 24.272], [-1.064, 3.202, 24.306], [-6.645, 3.206, 24.33], [-1.098, 0.44, 24.355]]}, "structure_relaxed_in_r2scan": {"lattice_angstrom": [[0.0, 5.523, 0.0], [-11.159, -2.761, 0.0], [2.251, 3.176, 40.665]], "species": ["Re", "Re", "Re", "Re", "P", "P", "P", "P", "Re", "Re", "Re", "Re", "Re", "Re", "Re", "Re", "P", "P", "P", "N", "N", "N", "N", "N", "N", "N", "Ga", "Ga", "Ga", "Ga", "Ga", "Ga", "Ga", "N", "N", "N", "N", "N", "N", "N", "Ga", "Ga", "Ga", "Ga", "Ga", "Ga", "Ga", "N", "N", "N", "N", "N", "N", "N", "Ga", "Ga", "Ga", "Ga", "Ga", "Ga", "Ga", "N", "N", "N", "N", "N", "N", "N", "Ga", "Ga", "Ga", "Ga", "Ga", "Ga", "Ga", "N", "N", "N", "N", "N", "N", "N", "Ga", "Ga", "Ga", "Ga", "Ga", "Ga", "Ga", "N", "N", "N", "N", "N", "N", "N", "Ga", "Ga", "Ga", "Ga", "Ga", "Ga", "Ga", "N", "N", "N", "N", "N", "N", "N", "Ga", "Ga", "Ga", "Ga", "Ga", "Ga", "Ga", "N", "N", "N", "N", "N", "N", "N", "Ga", "Ga", "Ga", "Ga", "Ga", "Ga", "Ga", "N", "N", "N", "N", "N", "N", "N", "Ga", "Ga", "Ga", "Ga", "Ga", "Ga", "Ga", "P", "P", "P", "P", "P", "P", "Re", "Re", "Re", "Re", "Re", "Re", "Re", "Re", "P", "P", "P", "P", "Re", "Re", "Re", "Re", "Re", "Re", "Re", "Re", "P", "P", "P", "P", "Re", "Re", "Re", "Re", "Re", "Re", "Re", "Re", "P", "P", "P", "P", "Re", "Re", "Re", "Re", "Re", "Re", "Re", "Re", "P", "P", "P", "P", "Re", "Re", "Re", "Re"], "cartesian_positions_angstrom": [[-0.529, 2.784, -15.629], [-0.613, 0.022, -15.648], [-6.056, 0.021, -15.53], [-6.2, 2.779, -15.584], [-7.69, -1.315, -14.488], [-7.686, 1.355, -14.472], [-1.974, 4.139, -14.349], [-1.97, 1.43, -14.337], [-10.02, -1.358, -14.086], [-10.02, 1.401, -14.071], [-4.267, 1.363, -14.03], [-4.27, 4.196, -14.034], [-0.836, 2.79, -12.832], [-0.616, 0.022, -12.766], [-6.581, 0.016, -12.798], [-7.54, 2.791, -12.665], [-5.282, 2.778, -12.406], [-3.097, 0.002, -12.445], [-9.012, 0.001, -12.378], [-1.52, 2.768, -10.78], [-0.049, 0.0, -10.738], [-9.49, 0.0, -10.677], [-4.8, 2.764, -10.698], [-3.226, -0.006, -10.694], [-6.364, 0.006, -10.638], [-7.978, 2.769, -10.6], [-3.136, 1.886, -10.136], [-11.132, -0.945, -10.087], [-9.59, 1.884, -10.094], [-1.581, 4.565, -10.06], [-4.824, -0.908, -10.031], [-6.411, 1.807, -9.991], [-7.903, -0.939, -9.97], [-3.176, 1.848, -8.163], [-11.146, -0.919, -8.125], [-9.576, 1.841, -8.116], [-1.597, 4.602, -8.113], [-4.772, -0.926, -8.088], [-6.366, 1.838, -8.048], [-7.963, -0.919, -8.038], [0.002, 0.002, -7.469], [-1.586, 2.758, -7.479], [-3.181, 0.011, -7.475], [-9.567, 0.009, -7.454], [-4.763, 2.757, -7.455], [-7.979, 2.751, -7.443], [-6.364, -0.004, -7.424], [-9.568, 0.002, -5.504], [-6.369, -0.004, -5.485], [-7.973, 2.756, -5.496], [-3.183, 0.006, -5.521], [-4.771, 2.76, -5.506], [-0.001, 0.002, -5.516], [-1.592, 2.761, -5.524], [-0.0, 1.841, -4.869], [-7.972, -0.922, -4.865], [-9.568, 1.841, -4.864], [-4.772, -0.921, -4.865], [-6.372, 1.842, -4.865], [-1.592, 4.602, -4.874], [-3.181, 1.841, -4.866], [0.0, 1.841, -2.917], [-7.971, -0.92, -2.917], [-9.565, 1.841, -2.917], [-4.783, -0.92, -2.917], [-6.377, 1.841, -2.917], [-1.594, 4.602, -2.917], [-3.188, 1.841, -2.917], [-9.565, 0.0, -2.277], [-6.377, 0.0, -2.277], [-7.971, 2.761, -2.277], [-3.188, 0.0, -2.277], [-4.783, 2.761, -2.277], [0.0, 0.0, -2.277], [-1.594, 2.761, -2.277], [-9.565, 0.0, -0.32], [-6.377, 0.0, -0.32], [-7.971, 2.761, -0.32], [-3.188, 0.0, -0.32], [-4.783, 2.761, -0.32], [0.0, 0.0, -0.32], [-1.594, 2.761, -0.32], [0.0, 1.841, 0.32], [-7.971, -0.92, 0.32], [-9.565, 1.841, 0.32], [-4.783, -0.92, 0.32], [-6.377, 1.841, 0.32], [-1.594, 4.602, 0.32], [-3.188, 1.841, 0.32], [0.0, 1.841, 2.277], [-7.971, -0.92, 2.277], [-9.565, 1.841, 2.277], [-4.783, -0.92, 2.277], [-6.377, 1.841, 2.277], [-1.594, 4.602, 2.277], [-3.188, 1.841, 2.277], [-9.565, 0.0, 2.917], [-6.377, 0.0, 2.917], [-7.971, 2.761, 2.917], [-3.188, 0.0, 2.917], [-4.783, 2.761, 2.917], [0.0, 0.0, 2.917], [-1.594, 2.761, 2.917], [-9.574, -0.001, 4.862], [-6.361, -0.0, 4.865], [-7.967, 2.756, 4.866], [-3.183, 0.004, 4.872], [-4.769, 2.76, 4.879], [-0.012, 0.003, 4.867], [-1.599, 2.763, 4.872], [-0.013, 1.842, 5.512], [-7.967, -0.913, 5.469], [-9.579, 1.844, 5.488], [-4.764, -0.92, 5.516], [-6.364, 1.84, 5.503], [-1.602, 4.597, 5.521], [-3.176, 1.834, 5.539], [-7.963, -0.904, 7.404], [-9.592, 1.849, 7.432], [-0.016, 1.846, 7.466], [-4.751, -0.92, 7.472], [-1.606, 4.593, 7.471], [-6.362, 1.837, 7.462], [-3.163, 1.827, 7.506], [-7.988, 2.779, 8.006], [-9.562, -0.001, 8.038], [-6.363, -0.028, 8.068], [-0.036, 0.004, 8.104], [-4.754, 2.764, 8.099], [-1.586, 2.783, 8.176], [-3.161, -0.013, 8.188], [-8.01, 2.797, 9.929], [-9.549, 0.01, 9.977], [-6.364, -0.051, 10.025], [-0.052, 0.013, 10.052], [-4.759, 2.758, 10.063], [-1.572, 2.796, 10.149], [-3.147, -0.027, 10.165], [-6.395, 1.837, 10.483], [-9.611, 1.859, 10.537], [-7.994, -0.92, 10.665], [-11.116, -0.913, 10.674], [-4.759, -0.929, 10.762], [-3.168, 1.832, 10.748], [-1.534, 4.613, 11.067], [-7.07, 1.804, 12.635], [-9.27, 1.825, 12.828], [-10.966, -0.926, 13.038], [-2.912, 1.833, 13.109], [-4.902, -0.938, 13.17], [-8.1, -0.94, 13.125], [-1.285, 0.281, 14.039], [-1.286, 3.371, 14.062], [-6.61, 3.235, 14.347], [-6.606, 0.397, 14.359], [-9.463, 0.417, 14.73], [-9.456, -2.311, 14.75], [-3.822, 0.431, 14.924], [-3.825, 3.212, 14.932], [-10.978, 1.816, 15.893], [-5.346, 1.819, 16.003], [-10.868, -0.943, 16.034], [-5.359, -0.94, 16.109], [-7.728, -0.943, 16.429], [-2.037, 1.821, 16.406], [-7.686, 1.818, 16.407], [-2.13, 4.583, 16.405], [-9.674, 0.448, 17.689], [-4.055, 3.189, 17.712], [-9.669, -2.336, 17.678], [-4.056, 0.449, 17.712], [-6.398, 0.439, 18.12], [-0.817, 3.198, 18.094], [-6.4, 3.192, 18.108], [-0.813, 0.437, 18.096], [-7.885, -0.946, 19.224], [-2.274, 1.817, 19.242], [-7.874, 1.818, 19.238], [-2.273, 4.579, 19.238], [-10.652, -0.942, 19.975], [-5.084, 1.82, 20.006], [-10.657, 1.816, 19.979], [-5.081, -0.944, 19.999], [-9.182, 0.438, 21.122], [-3.595, 3.2, 21.126], [-9.175, 3.195, 21.094], [-3.605, 0.436, 21.13], [-6.844, 0.44, 21.515], [-1.27, 3.198, 21.52], [-6.856, 3.199, 21.524], [-1.288, 0.437, 21.537], [-10.49, -0.95, 22.786], [-4.883, 1.814, 22.823], [-10.488, 1.819, 22.788], [-4.881, -0.944, 22.825], [-8.165, -0.944, 23.196], [-2.569, 1.809, 23.25], [-8.162, 1.818, 23.195], [-2.567, 4.584, 23.245], [-6.692, 0.435, 24.313], [-1.087, 3.195, 24.346], [-6.684, 3.199, 24.343], [-1.105, 0.434, 24.406]]}}], "notes_on_the_results": {"notes": ["the search could add or remove atoms at the chemical potentials given, as if from a reservoir, and the interface energy includes what that gained; had the two crystals been their only source, with pure elements left over, the same cells would give 2.17 J/m², or less if those elements reacted in turn"]}, "run_times": ["structure search with the learned potential PET-MAD, 3 runs (160 to 203 atoms): 868 to 1,068 s each on 16 vCPUs (AMD EPYC, Intel Xeon).", "r²SCAN relaxation in our DFT code (203 atoms): 704 s on 16 vCPUs (AMD EPYC).", "r²SCAN single point in our DFT code (203 atoms): 1,141 s on 16 vCPUs (AMD EPYC)."]}